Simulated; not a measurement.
{"formula": "VMoB2", "space_group": "Pmc2_1", "property": "Bader charges", "method": {"name": "r²SCAN, with Bader's analysis of the density", "program": "our DFT code", "known_error": "In our tests on over 100 crystals, our DFT code's and VASP's mean charges of an element differed by 0.01 e in the median, and by about 0.3 e at most, in perchlorates, where our DFT code's match a calculation with all the electrons."}, "notes": ["A Bader charge is not an oxidation state: in a salt it's usually smaller, and in an alloy it also counts how the atoms share the space.", "Our own script averages the atoms' charges, and gives any maximum of the density on a bond between two like atoms of a non-metal or metalloid to those atoms.", "Electrons between the atoms, as in an electride, count as an atom's unless the density has a maximum there."], "caution": "The crystal's structure or ground state is in some doubt; see the notes after the results.", "values": {"mean_charges_e": {"V": 1.17, "Mo": 0.65, "B": -0.91}, "mean_basin_volumes_Å3": {"V": 8.7, "Mo": 12.9, "B": 8.5}}, "structure": {"cell": {"a": 3.035, "b": 4.417, "c": 5.774}, "sites": [["V", "2a", 0, 0.1289, 0], ["Mo", "2b", 0.5, 0.3693, 0.3492], ["B", "2a", 0, 0.3441, 0.6438], ["B", "2b", 0.5, 0.1354, 0.7119]], "relaxed_in": "r²SCAN", "starting_structure": "a calculated one from the Alexandria database"}, "ground_state": {"method": "r²SCAN", "program": "our DFT code", "energy_above_hull_meV_per_atom": 17, "magnetic_order": "none"}, "notes_on_the_results": {"notes": ["The remaining notes are on the crystal's structure and ground state.", "The crystal lies 17 meV per atom above another structure of this formula, one built by analogy with a form of TaMoB₂, in space group Amm2."]}, "run_times": {"this_property": ["Our DFT code, r²SCAN single point with Bader charges (8 atoms, 1,056 k-points): 30 s on 4 vCPUs (AMD EPYC)."]}}